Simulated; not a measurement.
{"formula": "Tb(NO3)3", "space_group": "P2_1/c", "property": "Bader charges", "method": {"name": "r²SCAN+rVV10, with Bader's analysis of the density", "program": "our DFT code", "known_error": "In our tests on ten compounds of lanthanides with 4f in the core, our DFT code's charge on the lanthanide was 0.03 to 0.08 e higher than VASP's, and no other element's differed by more."}, "notes": ["Sites are numbered by element in the order of the structure's list, and are given only where an element's atoms differ by 0.05 e or more.", "A Bader charge is not an oxidation state: in a salt it's usually smaller, and in an alloy it also counts how the atoms share the space.", "Our own script averages the atoms' charges, and gives any maximum of the density on a bond between two like atoms of a non-metal or metalloid to those atoms.", "The remaining notes are on the crystal's structure and ground state.", "Tb is calculated as trivalent, with its 4f electrons held in the core, so their moment and levels are left out. Its PAW file is pslibrary's, regenerated with an added f projector that was set by agreement with VASP.", "Tb's filled 4f level can really lie above the anions' bands, and narrow the gap greatly.", "The gap in r²SCAN+rVV10 is usually too narrow, unless a real 4f level lies inside it."], "values": {"mean_charges_e": {"Tb": 2.3, "N": 0.9, "O": -0.56}, "charges_of_unlike_sites_e": {"O1": -0.54, "O2": -0.56, "O3": -0.57, "O4": -0.55, "O5": -0.65, "O6": -0.61, "O7": -0.53, "O8": -0.52, "O9": -0.48}, "mean_basin_volumes_Å3": {"Tb": 13.1, "N": 5.7, "O": 14.2}}, "structure": {"cell": {"a": 10.869, "b": 6.116, "c": 9.584, "beta": 93.12}, "sites": [["Tb", "4e", 0.2381, 0.1782, 0.2109], ["N", "4e", 0.0073, 0.1118, 0.6715], ["N", "4e", 0.2897, 0.7291, 0.1944], ["N", "4e", 0.3845, 0.2144, 0.9689], ["O", "4e", 0.0471, 0.2364, 0.5805], ["O", "4e", 0.0778, 0.0698, 0.777], ["O", "4e", 0.0978, 0.5345, 0.8422], ["O", "4e", 0.2224, 0.6788, 0.601], ["O", "4e", 0.2655, 0.2299, 0.9564], ["O", "4e", 0.3148, 0.5317, 0.1864], ["O", "4e", 0.3327, 0.6585, 0.7944], ["O", "4e", 0.4296, 0.1546, 0.0841], ["O", "4e", 0.4432, 0.2391, 0.3677]], "relaxed_in": "r²SCAN+rVV10", "starting_structure": "a calculated one from the Materials Project"}, "ground_state": {"method": "r²SCAN+rVV10", "program": "our DFT code", "energy_above_hull_meV_per_atom": 0, "magnetic_order_without_4f_moments": "none"}, "run_times": {"this_property": ["Our DFT code, r²SCAN+rVV10 single point with Bader charges (52 atoms, 60 k-points): 34 s on 16 vCPUs (AMD EPYC)."]}}